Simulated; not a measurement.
{"property": "formation energy and charge levels of a defect in a 2D semiconductor or insulator", "host": "monolayer ZrS₂ (1T)", "formula": "ZrS2", "defect": "the atoms of CO on a site of S", "symbol": "CO_S", "series": ["Groups on a site of S, in monolayer ZrS₂, with what is put in changing", "Monolayers with CO on the site of an anion, with the host changing"], "method": "Plane-wave PAW DFT in our DFT code, on a free-standing monolayer that repeats only in its plane, with no symmetry and no vibrations. r²SCAN+rVV10 made 75 rough relaxations in a cell of 36 sites at one k-point, from different sites, remade bonds, random moves and net spins, and from the lowest neutral shapes among 120 relaxations in a learned potential. The search had no starts from the learned potential PET-MAD. In 3,051 other cases its starts gave a neutral form over 0.1 eV (4% of a typical gap) below the other first starts' in 1.0%, and such a form of another defect in 2.4%. That test covered only neutral states. r²SCAN+rVV10 relaxed the lowest few at each charge in the main cell of 108 sites at Γ, and HSE06, which has no dispersion here, relaxed the lowest few of those, and each charge's shape at the next. r²SCAN+rVV10 also tried HSE06's lowest. rev-vdW-DF2 relaxed only r²SCAN+rVV10's lowest, or failing that HSE06's. Each of these three functionals has its own lattice, which is held. Forces were brought under 0.025 eV/Å. The charges from −2 to +2 were tried. The screened hybrid is a single point on HSE06's structure. It is r²SCAN with a share of exact exchange that follows the sheet's calculated screening, from 9% at short range to 100% at long range. Spin–orbit coupling is only in the values that name it, which are single points with any moment along the normal. Each listed charge's lowest state in the main cell was tested by our DFT code's search for lower electronic states. A charged cell is corrected to a lone defect by our own form of the dielectric-slab correction (after Komsa and others, Phys. Rev. X 4, 031044), with r²SCAN+rVV10's static polarisabilities and the far atoms' potentials.", "lab_check_and_known_error": "This kind missed its lab check for levels, sites and ionisation energies, and passed it for the type of doping. The levels were measured by tunnelling in Mo and W dichalcogenides on substrates, while these sheets are free, and are themselves uncertain by 0.1 to 0.35 eV. With spin–orbit shifts added, HSE06's one-electron levels missed 21 measured depths by 0.30 eV on average (14% of the gap, against a mark of 10%), mostly by being shallower, and ordered 87% of clearly different pairs rightly. Its charge transition levels missed 12 by 0.29 eV (15%), the screened hybrid's by 0.27 (14%), and both ordered only 55% rightly. HSE06 had the measured type of doping in 24 of 26 cases, and the site, shape or spin in 10 of 14, some of them measured on thicker crystals, and two hosts' ionisation energies missed by 3% on average. Before doubtful measurements were set aside those were 25 of 29, 10 of 15 and, for three hosts, 6%. No formation energy was checked against a measurement. In r²SCAN+rVV10, and mostly in Mo and W dichalcogenides, a cell about twice as large moved formation energies and levels by 0.02 eV on average (under 1% of the mean energy or gap), though a shallow carrier's can move by 0.2. In that functional VASP repeated 49 formation energies to 0.02 eV on average (0.7% of their mean size), and 99 levels to under 0.01 eV (0.3% of the gap). In 59 cases from across this kind, a search with three times the starts found an HSE06 state that was over 0.1 eV lower (4% of a typical gap) at 10 of 195 charges, by up to 0.85 eV, though at none in a Mo or W dichalcogenide.", "definitions": "A defect counts as named while its guests stay near their sites and no other atom leaves its own by most of a bond. Other defects of the same atoms, such as swaps, weren't searched in full. Charge transition levels are thermodynamic, between the lowest shapes and spins found at each charge, and include the weakly screened energy of charging a sheet in vacuum. Of the band gaps, only the screened hybrid's and G₀W₀'s have that energy too, so a level just beyond another method's edge (a negative depth) can be inside a free sheet's gap. The screened hybrid's depths can be a few tenths of an eV too large, as its gap is mostly wider than G₀W₀'s and lacks spin–orbit coupling. A substrate or a dielectric would narrow the gap, and make donors and acceptors shallower. A carrier spreads over the cell if its mean weight on the outer half of the atoms is over 60% of that on all. A charge that is only such a carrier isn't counted, and a method that doesn't hold a charge has no value for its levels. A defect that is positive at mid-gap acts as a donor, and one that is negative as an acceptor, while a neutral one may still be a deep trap. There two charges are given where a level lies within 0.1 eV, and a neutral defect's spread carrier counts as given up. The screening length is 2π times the in-plane polarisability. One-electron levels are Kohn–Sham eigenvalues above that method's valence band, aligned by the far atoms with no charge correction. They're among the ten bands on either side of the last filled one, less those that spread over the cell. Without spin or spin–orbit coupling each holds two electrons. HSE06's solid reservoirs have r²SCAN+rVV10's cells, which are scaled to its own minimum unless they hold layers, chains or molecules. In a limit that is rich in one of the host's elements, the monolayer sets the other's, and no further compound is considered. A method in which the monolayer is unstable against its elements has no such limits. Heights count from the bent sheet, and nearest atoms are in Å from the defect's middle, with z along the normal. Moments are Hirshfeld's. A small v is a vacancy.", "notes": [], "host_values": {"lattice_constants_Å": {"HSE06": [3.678], "r²SCAN+rVV10": [3.678], "rev-vdW-DF2": [3.664]}, "bonds_in_HSE06_Å": {"Zr–S": [2.56]}, "band_gap_eV": {"HSE06": 2.05, "screened hybrid": 2.86, "r²SCAN+rVV10": 1.54, "rev-vdW-DF2": 1.14, "r²SCAN+rVV10 with spin–orbit coupling": 1.49, "G₀W₀ from r²SCAN, on HSE06's structure": 2.77}, "valence_band_from_the_vacuum_eV": {"HSE06": -7.11, "screened hybrid": -7.51, "r²SCAN+rVV10": -6.8, "rev-vdW-DF2": -6.59, "r²SCAN+rVV10 with spin–orbit coupling": -6.76}, "static_screening_length_in_r²SCAN+rVV10_Å": 122.3, "carriers_trapped_by_the_perfect_sheet": {"about": "In the same cells and methods, the sheet with no defect was searched for a pair of holes or of electrons that traps itself, from joined atoms and broken bonds, and in HSE06 for a single carrier, from a few distortions. A positive depth means that they are lower trapped than in the band, and a negative one that the state is metastable. No barrier to trapping was calculated, and none of this was checked against a measurement.", "states": [{"carriers": "two holes", "structure_in_HSE06": "Of the host's atoms, these have drawn together: S–S from 3.68 to 2.08 Å. Of the host's atoms, these have drawn apart: S–Zr from 2.56 to 3.67 Å (×2). The sheet bends by 0.3 Å across the cell.", "transition": "(+2/0)", "above_the_valence_band_eV": {"HSE06": -0.04, "screened hybrid": 0.24, "r²SCAN+rVV10": -0.44}}]}, "formation_energy_eV_per_formula_unit": {"HSE06": -5.29, "r²SCAN+rVV10": -5.19, "rev-vdW-DF2": -4.7}}, "formation_energy_when_neutral_eV": {"from graphite, O₂ gas and α-S": {"HSE06": 1.83, "r²SCAN+rVV10": 1.64, "rev-vdW-DF2": 1.33}, "on the two limits": "They are lower bounds, since a guest's own compounds with the host's elements may form first, which can raise them by several eV.", "Zr-rich, with C from graphite and O from O₂ gas": {"HSE06": -0.82, "r²SCAN+rVV10": -0.95, "rev-vdW-DF2": -1.02}, "S-rich, with C from graphite and O from O₂ gas": {"HSE06": 1.83, "r²SCAN+rVV10": 1.64, "rev-vdW-DF2": 1.33}}, "charge_with_the_Fermi_level_at_mid_gap": {"HSE06": "+2", "screened hybrid": "+2", "r²SCAN+rVV10": "+2", "rev-vdW-DF2": "+2 or +1"}, "charges_stable_within_the_gap": {"HSE06": [2, -1, -2], "screened hybrid": [2, -1, -2]}, "charge_transition_levels": [{"transition": "(+2/+1)", "caution": "Some of these results are doubtful; see the notes after them.", "from_the_vacuum_eV": {"HSE06": -5.71, "screened hybrid": -5.77, "r²SCAN+rVV10": -5.82, "rev-vdW-DF2": -5.96, "r²SCAN+rVV10 with spin–orbit coupling": -5.82}, "above_the_valence_band_eV": {"HSE06": 1.4, "screened hybrid": 1.73, "r²SCAN+rVV10": 0.98, "rev-vdW-DF2": 0.63, "r²SCAN+rVV10 with spin–orbit coupling": 0.94}, "below_the_conduction_band_eV": {"HSE06": 0.65, "screened hybrid": 1.13, "r²SCAN+rVV10": 0.55, "rev-vdW-DF2": 0.51, "r²SCAN+rVV10 with spin–orbit coupling": 0.55}, "notes_on_the_results": {"caution": ["In rev-vdW-DF2 a carrier spreads over the cell, unlike in HSE06. In HSE06 the charge +1 is never the lowest (negative U)."]}}, {"transition": "(+1/0)", "caution": "Some of these results are doubtful; see the notes after them.", "from_the_vacuum_eV": {"HSE06": -5.7, "screened hybrid": -5.82, "r²SCAN+rVV10": -5.79, "rev-vdW-DF2": -5.78, "r²SCAN+rVV10 with spin–orbit coupling": -5.79}, "above_the_valence_band_eV": {"HSE06": 1.41, "screened hybrid": 1.69, "r²SCAN+rVV10": 1.01, "rev-vdW-DF2": 0.81, "r²SCAN+rVV10 with spin–orbit coupling": 0.97}, "below_the_conduction_band_eV": {"HSE06": 0.65, "screened hybrid": 1.17, "r²SCAN+rVV10": 0.53, "rev-vdW-DF2": 0.33, "r²SCAN+rVV10 with spin–orbit coupling": 0.53}, "notes_on_the_results": {"caution": ["In rev-vdW-DF2 a carrier spreads over the cell, unlike in HSE06. In HSE06 the charge +1 is never the lowest (negative U)."]}}, {"transition": "(0/-1)", "from_the_vacuum_eV": {"HSE06": -5.83, "screened hybrid": -5.96, "r²SCAN+rVV10": -5.91, "rev-vdW-DF2": -5.85, "r²SCAN+rVV10 with spin–orbit coupling": -5.9}, "above_the_valence_band_eV": {"HSE06": 1.28, "screened hybrid": 1.55, "r²SCAN+rVV10": 0.89, "rev-vdW-DF2": 0.75, "r²SCAN+rVV10 with spin–orbit coupling": 0.85}, "below_the_conduction_band_eV": {"HSE06": 0.78, "screened hybrid": 1.31, "r²SCAN+rVV10": 0.64, "rev-vdW-DF2": 0.39, "r²SCAN+rVV10 with spin–orbit coupling": 0.64}, "notes_on_the_results": {"caution": ["In HSE06 the charge 0 is never the lowest (negative U)."]}}, {"transition": "(-1/-2)", "from_the_vacuum_eV": {"HSE06": -5.56, "screened hybrid": -5.57, "r²SCAN+rVV10": -5.53, "rev-vdW-DF2": -5.63, "r²SCAN+rVV10 with spin–orbit coupling": -5.53}, "above_the_valence_band_eV": {"HSE06": 1.55, "screened hybrid": 1.94, "r²SCAN+rVV10": 1.27, "rev-vdW-DF2": 0.96, "r²SCAN+rVV10 with spin–orbit coupling": 1.23}, "below_the_conduction_band_eV": {"HSE06": 0.5, "screened hybrid": 0.92, "r²SCAN+rVV10": 0.26, "rev-vdW-DF2": 0.17, "r²SCAN+rVV10 with spin–orbit coupling": 0.26}}, {"transition": "(+2/-1)", "from_the_vacuum_eV": {"HSE06": -5.75, "screened hybrid": -5.85, "r²SCAN+rVV10": -5.84, "rev-vdW-DF2": -5.86, "r²SCAN+rVV10 with spin–orbit coupling": -5.84}, "above_the_valence_band_eV": {"HSE06": 1.36, "screened hybrid": 1.66, "r²SCAN+rVV10": 0.96, "rev-vdW-DF2": 0.73, "r²SCAN+rVV10 with spin–orbit coupling": 0.92}, "below_the_conduction_band_eV": {"HSE06": 0.69, "screened hybrid": 1.2, "r²SCAN+rVV10": 0.57, "rev-vdW-DF2": 0.41, "r²SCAN+rVV10 with spin–orbit coupling": 0.57}}], "agreement_of_the_methods": "HSE06, r²SCAN+rVV10 and rev-vdW-DF2 agree on the sign of the formation energy from the elements, and span 0.50 eV, or 27% of the largest. HSE06, screened hybrid, r²SCAN+rVV10 and rev-vdW-DF2 agree on its charge at mid-gap, though a level lies close to there. From the vacuum, the 4 functionals' (+2/+1) levels span 0.25 eV, or 12% of HSE06's gap. From the vacuum, the 4 functionals' (+1/0) levels span 0.12 eV, or 6% of HSE06's gap. From the vacuum, the 4 functionals' (0/-1) levels span 0.13 eV, or 6% of HSE06's gap. From the vacuum, the 4 functionals' (-1/-2) levels span 0.10 eV, or 5% of HSE06's gap. From the vacuum, the 4 functionals' (+2/-1) levels span 0.11 eV, or 5% of HSE06's gap.", "states": [{"charge": 2, "method": "HSE06", "net_spin_μB": 0, "structure": "One C lies 0.49 Å outwards and 0.75 Å sideways from a site of S, with 1 O at 1.12 Å and 1 Zr at 2.57 Å. From it, that site's other neighbours are 2 Zr at 3.66 Å. One O lies 1.52 Å outwards and 0.30 Å sideways from a site of S, with 1 C at 1.12 Å. The sheet bends by 0.3 Å across the cell.", "Bader_charges_e": ["C +1.08", "O -1.13"], "one_electron_levels_in_the_gap_eV": {"HSE06": [], "r²SCAN+rVV10 with spin–orbit coupling": []}, "charge_correction_eV": 1.8, "nearest_atoms": ["C 0.19 0.11 1.73", "O -0.19 -0.11 2.75", "Zr 1.58 0.91 -0.28", "S 3.18 -0.25 1.30", "S 1.37 2.88 1.30", "Zr -2.57 0.96 -0.50", "Zr -0.45 -2.71 -0.50", "S -4.01 -0.21 1.18", "S -2.19 -3.37 1.18", "S -2.30 2.79 1.20", "S 1.26 -3.39 1.20", "S -0.43 1.81 -1.55", "S 1.35 -1.27 -1.55", "S -2.24 -1.29 -1.62"]}, {"charge": 1, "method": "HSE06", "net_spin_μB": 1, "structure": "One C lies 0.47 Å outwards and 0.70 Å sideways from a site of S, with 1 O at 1.13 Å and 1 Zr at 2.35 Å. From it, that site's other neighbours are 2 Zr at 3.52 and 3.59 Å. One O lies 1.50 Å outwards and 0.20 Å sideways from a site of S, with 1 C at 1.13 Å. The sheet bends by 0.2 Å across the cell.", "largest_moments_μB": ["Zr 0.33", "C 0.14", "O 0.10", "Zr 0.07"], "Bader_charges_e": ["C +0.86", "O -1.14"], "one_electron_levels_in_the_gap_eV": {"HSE06": ["1.41: up, filled, 43% on Zr, 31% on S, 18% on C, 8% on O"], "r²SCAN+rVV10 with spin–orbit coupling": ["1.26: filled"]}, "charge_correction_eV": 0.45, "nearest_atoms": ["C -0.01 -0.25 1.78", "O 0.01 0.25 2.80", "Zr 0.01 -1.75 -0.02", "Zr -2.03 1.58 -0.44", "Zr 2.11 1.63 -0.42", "S -1.87 -2.70 1.39", "S 1.91 -2.72 1.41", "S -1.80 3.49 1.23", "S 1.86 3.51 1.24", "S 1.81 -0.63 -1.47", "S -3.56 0.51 1.25", "S 3.62 0.53 1.28", "S -1.79 -0.67 -1.55", "S 0.04 2.53 -1.59"], "next_states_found": [{"higher_by_eV": {"HSE06": 0.11}, "net_spin_μB": 1, "structure": "One C lies 0.47 Å outwards and 0.76 Å sideways from a site of S, with 1 O at 1.12 Å and 1 Zr at 2.56 Å. From it, that site's other neighbours are 2 Zr at 3.65 Å. One O lies 1.50 Å outwards and 0.30 Å sideways from a site of S, with 1 C at 1.12 Å. The sheet bends by 0.2 Å across the cell."}]}, {"charge": 0, "method": "HSE06", "net_spin_μB": 0, "structure": "One C lies 0.13 Å inwards and 0.50 Å sideways from a site of S, with 1 O at 1.20 Å and 2 Zr at 2.18 and 2.36 Å. From it, that site's other neighbours are 1 Zr at 3.23 Å. One O lies 0.52 Å outwards and 0.70 Å sideways from a site of S, with 1 C at 1.20 Å and 1 Zr at 2.27 Å.", "Bader_charges_e": ["C +0.35", "O -1.21"], "one_electron_levels_in_the_gap_eV": {"HSE06": ["0.68: filled, 34% on Zr, 29% on C, 26% on S, 11% on O", "1.96: empty, 48% on Zr, 34% on S, 12% on C, 6% on O"], "r²SCAN+rVV10 with spin–orbit coupling": ["0.67 (×2): filled", "1.31 (×2): empty"]}, "nearest_atoms": ["C 0.48 0.14 1.28", "O -0.48 -0.14 1.95", "Zr 1.96 0.87 -0.14", "Zr -1.50 0.85 0.19", "Zr 0.20 -2.71 -0.22", "S -3.51 -0.27 1.48", "S 1.99 2.89 1.38", "S 0.13 1.95 -1.55", "S -1.59 3.02 1.46", "S -1.57 -1.28 -1.30", "S 1.96 -1.34 -1.41", "S 3.90 -0.25 1.35", "S -1.54 -3.48 1.43", "S 1.98 -3.45 1.39"], "next_states_found": [{"higher_by_eV": {"HSE06": 0.13}, "net_spin_μB": 2, "structure": "One C lies 0.31 Å inwards and 0.32 Å sideways from a site of S, with 1 O at 1.22 Å and 3 Zr at 2.18 and 2.54 (×2) Å. One O lies 0.30 Å outwards and 0.72 Å sideways from a site of S, with 1 C at 1.22 Å and 2 Zr at 2.54 Å."}, {"higher_by_eV": {"HSE06": 0.21}, "net_spin_μB": 0, "structure": "One C lies 0.35 Å inwards and 0.31 Å sideways from a site of S, with 1 O at 1.22 Å and 3 Zr at 2.19, 2.50 and 2.52 Å. One O lies 0.25 Å outwards and 0.73 Å sideways from a site of S, with 1 C at 1.22 Å and 2 Zr at 2.47 and 2.50 Å. Its moments are opposed (a broken-symmetry state), so this isn't a true gap between multiplets."}]}, {"charge": -1, "method": "HSE06", "net_spin_μB": 1, "structure": "One C lies 0.41 Å inwards and 0.27 Å sideways from a site of S, with 1 O at 1.28 Å and 3 Zr at 2.10 and 2.31 (×2) Å. One O lies 0.15 Å outwards and 0.87 Å sideways from a site of S, with 1 C at 1.28 Å and 2 Zr at 2.25 Å. The sheet bends by 0.1 Å across the cell.", "largest_moments_μB": ["C 0.32", "O 0.16", "Zr 0.15", "Zr 0.09", "Zr 0.08"], "Bader_charges_e": ["C -0.18", "O -1.23"], "one_electron_levels_in_the_gap_eV": {"HSE06": ["0.09: up, filled, 59% on S, 19% on Zr, 17% on C, 6% on O", "0.15: up, filled, 39% on S, 27% on C, 23% on Zr, 11% on O", "0.21: down, filled, 42% on S, 25% on C, 25% on Zr, 9% on O", "1.53: down, empty, 42% on Zr, 25% on S, 24% on C, 10% on O"], "r²SCAN+rVV10 with spin–orbit coupling": ["0.12: filled", "0.16: filled", "0.24: filled", "0.94: empty"]}, "charge_correction_eV": 0.43, "nearest_atoms": ["C 0.00 -0.57 1.06", "O 0.00 0.57 1.65", "Zr 0.00 -2.28 -0.14", "Zr 1.76 0.68 0.25", "Zr -1.77 0.68 0.25", "S 1.88 2.97 1.54", "S -1.88 2.97 1.55", "S 0.00 1.79 -1.28", "S -1.93 -1.28 -1.46", "S 1.93 -1.28 -1.47", "S 1.81 -3.50 1.36", "S -1.81 -3.50 1.36", "Zr 0.00 3.91 0.10", "S -3.69 -0.37 1.55", "S 3.69 -0.37 1.54"]}, {"charge": -2, "method": "HSE06", "net_spin_μB": 0, "structure": "One C lies 0.40 Å inwards and 0.28 Å sideways from a site of S, with 1 O at 1.33 Å and 3 Zr at 2.01 and 2.23 (×2) Å. One O lies 0.17 Å outwards and 0.91 Å sideways from a site of S, with 1 C at 1.33 Å and 2 Zr at 2.20 Å. The sheet bends by 0.2 Å across the cell.", "Bader_charges_e": ["C -0.49", "O -1.22"], "one_electron_levels_in_the_gap_eV": {"HSE06": ["0.07: filled, 61% on S, 19% on Zr, 16% on C, 5% on O", "0.46: filled, 32% on Zr, 30% on C, 25% on S, 13% on O"], "r²SCAN+rVV10 with spin–orbit coupling": ["0.10 (×2): filled", "0.46 (×2): filled"]}, "charge_correction_eV": 1.77, "nearest_atoms": ["C 0.00 -0.59 1.09", "O 0.00 0.59 1.69", "Zr 0.00 -2.23 -0.08", "Zr -1.68 0.63 0.28", "Zr 1.68 0.63 0.28", "S -1.88 2.96 1.56", "S 1.88 2.96 1.56", "S 0.00 1.82 -1.29", "S 1.94 -1.32 -1.44", "S -1.94 -1.32 -1.44", "S 1.83 -3.54 1.39", "S -1.83 -3.54 1.39", "Zr 0.00 3.88 0.14", "S 3.69 -0.37 1.55", "S -3.69 -0.37 1.55"]}], "lowest_neutral_shapes_of_the_search": [{"method": "r²SCAN+rVV10, roughly, in the small cell", "above_the_lowest_eV": 0.0, "net_spin_μB": 0, "structure": "One C lies 0.19 Å inwards and 0.42 Å sideways from a site of S, with 1 O at 1.21 Å and 2 Zr at 2.19 and 2.37 Å. From it, that site's other neighbours are 1 Zr at 3.07 Å. One O lies 0.48 Å outwards and 0.70 Å sideways from a site of S, with 1 C at 1.21 Å and 1 Zr at 2.28 Å."}, {"method": "r²SCAN+rVV10, roughly, in the small cell", "above_the_lowest_eV": 0.01, "net_spin_μB": 2, "structure": "One C lies 0.34 Å inwards and 0.30 Å sideways from a site of S, with 1 O at 1.23 Å and 3 Zr at 2.18 and 2.52 (×2) Å. One O lies 0.27 Å outwards and 0.75 Å sideways from a site of S, with 1 C at 1.23 Å and 2 Zr at 2.50 Å."}, {"method": "r²SCAN+rVV10, roughly, in the small cell", "above_the_lowest_eV": 0.41, "net_spin_μB": 0, "structure": "One C lies 0.29 Å outwards and 0.58 Å sideways from a site of S, with 1 O at 1.15 Å and 1 Zr at 2.34 Å. From it, that site's other neighbours are 2 Zr at 3.30 Å. One O lies 1.33 Å outwards and 0.10 Å sideways from a site of S, with 1 C at 1.15 Å."}], "run_times": ["r²SCAN+rVV10 single point in our DFT code (36 atoms): 11 s on 4 vCPUs (AMD EPYC).", "r²SCAN+rVV10 rough relaxations of the search, up to eight in turn, in our DFT code, 15 runs (37 atoms): 107 to 732 s each on 4 vCPUs (AMD EPYC 9755).", "relaxations with a learned potential, and not DFT (37 atoms): 7 s on one shared H100.", "r²SCAN+rVV10 single point in our DFT code, 7 runs (108 to 109 atoms): 44 to 291 s each on 16 vCPUs (AMD EPYC, AMD EPYC 9755).", "r²SCAN+rVV10 relaxation in our DFT code, 11 runs (109 atoms): 221 to 571 s each on 16 vCPUs (AMD EPYC 9755, Intel Xeon 6975P-C).", "HSE06 single point in our DFT code (108 atoms): 15 s on one H200.", "HSE06 relaxation in our DFT code, 18 runs (109 atoms): 15 to 48 s each on one H100.", "HSE06 search for a lower electronic state in our DFT code, 5 runs (109 atoms): 43 to 74 s each on one H100.", "r²SCAN+rVV10 search for a lower electronic state in our DFT code, 7 runs (109 atoms): 423 to 886 s each on 16 vCPUs (AMD EPYC 9755).", "screened hybrid single point in our DFT code (108 atoms): 37 s on one H200.", "screened hybrid single point with a search for a lower electronic state in our DFT code, 5 runs (109 atoms): 53 to 157 s each on one H100.", "rev-vdW-DF2 single point in our DFT code (108 atoms): 35 s on 16 vCPUs (AMD EPYC).", "rev-vdW-DF2 relaxation with a search for a lower electronic state in our DFT code, 5 runs (109 atoms): 172 to 533 s each on 16 vCPUs (AMD EPYC 9755, Intel Xeon Platinum 8488C).", "r²SCAN+rVV10 spin–orbit single point in our DFT code (108 atoms): 15 s on one H200.", "r²SCAN+rVV10 spin–orbit single point with a search for a lower electronic state in our DFT code, 5 runs (109 atoms): 20 to 79 s each on one H100."]}